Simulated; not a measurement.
{"molecule": "PbS", "what": "The cross section and rate for the ionisation of lead monosulfide by electrons, with its polarisability, in the gas", "formula": "PbS", "about": "Each species is calculated as one molecule in vacuum, in its lowest form found. Molecules are chosen to fill series, and some have never been made.", "series": ["The ions of MS, in the gas"], "method": {"structure": "The lowest form found of the neutral, a singlet, from starts that the learned potential OrbMol-v2 proposed. It was relaxed in ωB97X-D3(BJ), in PySCF.", "cross_section": "The binary-encounter-Bethe (BEB) model of Kim and Rudd (Phys. Rev. A 50, 3954), a formula with no fitted constant, on the binding and kinetic energies of Hartree–Fock orbitals from PySCF 2.15.1. Those are in def2-TZVP. The level with the largest share (94%) of the orbital that ωB97X-D3(BJ)'s ion lacks is moved to ωB97M-V's vertical ionisation energy, as is any that lies above that, and the others keep Hartree–Fock's energies, which are often too deep. The rates depend strongly on those levels, so they're rougher than the peak. It's the total over all the ions that a collision gives, but leaves out excitation followed by autoionisation. Orbitals of like energies are listed together. Atoms beyond Ne have that basis uncontracted, and SBKJC core potentials, after Huo and Kim (Chem. Phys. Lett. 319, 576). Ionisation from those cores is left out. Pb's 5d shell would add 13% to PbF2's peak.", "on_G₀W₀'s_levels": "The same sum, on ωB97X-D3(BJ)'s orbitals in that basis, with their binding energies from PySCF's G₀W₀ (density-fitted, by analytic continuation), and with no level moved. Each estimates a band of the photoelectron spectrum, without spin–orbit coupling, though beyond about 20 eV a real band often breaks up into satellites. Levels that DFT puts deeper than 40 eV only keep DFT's energies, and are marked so. A level's make-up is Löwdin's, in the free atoms' orbitals.", "dipole_and_polarisability": "ωB97M-V without its VV10 term, in PySCF, with all electrons in x2c-TZVPPall and diffuse functions. The polarisability is the electronic part alone, from the dipole in small static fields."}, "checks_against_measurements": ["On 13 measured peak cross sections of main-group molecules (etchants, CO2 and halides of Si, Ga, Ge and Sn), BEB on Hartree–Fock's levels is off by a mean of 1.54 Å² (20.6%), and it misses the limits that were set beforehand (20% in values, 50% in their differences, and 85% of those with the right sign). Its mean signed error is -9.8%, and its largest is 3.71 Å². Its differences between related molecules are 38% off, and 10 of the 11 that are clearly not zero have the right sign. On those 13, BEB on G₀W₀'s levels is off by 22.7%, and misses the limits too. On 7 more (alcohols, oxides of nitrogen and C2H2), which are too few to judge, the two are off by 12.5% and 20.6%, or 16.1% and 19.5% with a rough value for SiMe4.", "The rates, and the cross sections away from the peak, aren't checked.", "On 240 measured photoelectron bands up to 20 eV, of 50 small closed-shell molecules with no metal (matched in order), G₀W₀ is off by a mean of 0.24 eV (1.6%) and at most 1.0 eV, which passes the limit of 3% that was set beforehand. On 58 measured first bands of closed shells, many with heavy atoms, G₀W₀ is off by a mean of 0.15 eV (1.3%) and at most 0.5 eV, which passes the limit of 3% that was set beforehand. Radicals' aren't checked.", "On 16 measured polarisabilities (of hydrides, halides, three metallocenes and OsO4), ωB97M-V is off by a mean of 0.31 Å³ (3.6%), which passes the limit of 6% that was set beforehand, as do its trends. It had no case like this one, so this counts as unchecked."], "vertical_ionisation_energy_eV": {"ωB97M-V": 8.97, "PBE0-D3(BJ)": 9.02, "r²SCAN-D4": 9.11, "B2GP-PLYP-D3(BJ)": 9.12, "CCSD(T)": 9.19}, "Hartree–Fock_orbitals_[binding_eV,kinetic_eV,electrons]": [[9.2, 14.9, 4, "moved to the ionisation energy"], [9.4, 14.9, 2], [16.0, 10.4, 2], [23.9, 10.4, 2]], "BEB_cross_section_Å²": {"10 eV": 0.665, "12 eV": 2.15, "15 eV": 3.98, "20 eV": 6.2, "30 eV": 8.43, "50 eV": 9.34, "70 eV": 8.93, "100 eV": 7.99, "200 eV": 5.63, "500 eV": 3.02, "1000 eV": 1.76}, "its_peak": {"eV": 48, "Å²": 9.34}, "BEB_rate_coefficient_for_Maxwellian_electrons_m³_per_s": {"kT = 2 eV": {"value": 9.2e-16, "with_the_methods'_highest_and_lowest_ionisation_energies": [8.2e-16, 9.2e-16]}, "kT = 3 eV": {"value": 5.5e-15, "with_the_methods'_highest_and_lowest_ionisation_energies": [5e-15, 5.5e-15]}, "kT = 5 eV": {"value": 2.6e-14, "with_the_methods'_highest_and_lowest_ionisation_energies": [2.4e-14, 2.6e-14]}, "kT = 10 eV": {"value": 9.6e-14, "with_the_methods'_highest_and_lowest_ionisation_energies": [9.2e-14, 9.6e-14]}}, "on_G₀W₀'s_levels": {"G₀W₀_levels_[binding_eV,kinetic_eV,electrons,make-up]": [[9.1, 15.0, 4, "79% S 3p"], [9.4, 15.5, 2, "59% S 3p, 25% Pb 6p"], [15.1, 10.7, 2, "63% Pb 6s"], [20.2, 10.2, 2, "70% S 3s"]], "BEB_cross_section_Å²": {"10 eV": 0.597, "12 eV": 2.05, "15 eV": 3.85, "20 eV": 6.14, "30 eV": 8.57, "50 eV": 9.52, "70 eV": 9.12, "100 eV": 8.16, "200 eV": 5.75, "500 eV": 3.08, "1000 eV": 1.8}, "its_peak": {"eV": 49, "Å²": 9.53}, "BEB_rate_coefficient_for_Maxwellian_electrons_m³_per_s": {"kT = 2 eV": 8.7e-16, "kT = 3 eV": 5.3e-15, "kT = 5 eV": 2.5e-14, "kT = 10 eV": 9.6e-14}, "agreement": "Its first level, at 9.06 eV, is 1% above ωB97M-V's vertical ionisation energy without its spin–orbit shift. Its peak is 2% above that on Hartree–Fock's levels, and its rate at kT = 3 eV is 3% below theirs."}, "in_ωB97M-V": {"dipole_moment_D": 4.19, "mean_polarisability_Å³": 9.87}, "atoms_in_ωB97X-D3(BJ)_Å": "Pb 0.000 0.000 0.000; S -1.040 1.250 1.561", "run_times": ["ωB97X-D3(BJ) relaxations of a neutral species, with its vibrations, and its single points in four functionals and with spin–orbit coupling, and its ions at that structure, its Hartree–Fock orbitals and its dipole in small fields, in PySCF (2 atoms): 159 s on 4 vCPUs (Intel Xeon).", "ωB97X-D3(BJ) single points of a neutral and its cation, with the neutral's Hartree–Fock orbitals and G0W0 levels, in PySCF (2 atoms): 21 s on 4 vCPUs (AMD EPYC)."]}